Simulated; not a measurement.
{"fragment": "CCCC", "formula": "C4", "face": "Ir(211)", "about": "Part of a survey of atoms and small clusters of C, B, Si and P, some with N or O, which a precursor or co-reactant might leave in the thermal atomic layer deposition of Ir on itself. The slab was cut from the crystal at rev-vdW-DF2's lattice (a = 3.859 Å), and is 8.5 Å thick, with its lowest 50% of atoms held. It has (111) terraces three atoms wide, between (100) steps. In rev-vdW-DF2's tests of this slab with Cl, CO and an adatom, a finer k-mesh than the energies' moved an energy of adsorption by up to 0.008 eV (0.4%), a wider cell (where the site was the same) by 0.009 eV (0.5%), and more held layers by 0.02 eV (1.2%), where the percentages are of those energies' mean size.", "method": "Plane-wave PAW DFT. rev-vdW-DF2 made the structures and vibrations, from starts that learned potentials proposed, and r²SCAN+rVV10, optB88-vdW and RPBE are single points on those structures. optB88-vdW is close kin to rev-vdW-DF2, so their agreement shows little, and RPBE has no dispersion, so it binds large fragments too weakly. A star marks what is adsorbed. Each fragment is alone in its cell on a clean face, where a film that grows is crowded and rough. Energies are electronic, with no zero-point energy unless they say so. The slab is Ir72, with its lowest 36 atoms held, in a cell of 1.09 nm² by 22.5 Å, with a dipole correction. Its k-mesh is 2×2 shifted for structures and 3×3 shifted for energies, which are extrapolated from a Gaussian smearing of 0.2 eV. Each energy had a search for lower electronic states. rev-vdW-DF2's also tested for a magnet, and the other methods have spin only where it found one. Free molecules and solids were relaxed in rev-vdW-DF2 too, in cells and meshes of their own, and each method has one cutoff for them and the slab. Atoms count as bonded within 1.22 times the sum of their covalent radii plus 0.1 Å, and hollows of different stacking aren't told apart. Wavenumbers are with the slab held still, so by the reduced mass the stretch of a bond to one of its atoms is too low, by up to about half where that atom is much the lighter.", "search": "The learned potential PET-MAD relaxed 112 starts, which were made by docking it at random sites. It then tried 64 changes to the lowest. Another learned potential relaxed 144 more starts. DFT relaxed 5 of the proposed structures.", "known_errors": ["Against 9 binding energies of H, O and small molecules on Ru, Rh and Ir, derived from measurements, the mean absolute error was 0.33 eV (29% of the mean size) in rev-vdW-DF2, 0.49 (43%) in r²SCAN+rVV10, 0.33 (29%) in optB88-vdW and 0.29 (25%) in RPBE. In rev-vdW-DF2, all of them were too strong. RPBE's error is mostly that of NH₃ and two alkanes, which it binds too weakly or not at all. In rev-vdW-DF2, 7 differences between them of over 0.2 eV (0.61 on average) were 25% off, and 100% had the right sign. So rev-vdW-DF2 missed our pass mark (0.2 eV and 25%, with differences under 50% off and 85% right in sign). Trends between faces are barely tested. No measured case had a halogen, a precursor or a large ligand, or was on Mo or a compound.", "No measured case had B, Si, P, a bare cluster or a C–C scission, and the error in an energy of formation grows with each atom.", "A random 75 early fragments were searched again, about three times as hard and from another seed. In rev-vdW-DF2 that found a state over 0.1 eV lower (3% of a mean formation energy) in 6 of them, by at most 0.8 eV. The larger ones among them had had about 50 to 65 starts on PET-MAD, where later ones have 112."], "formation_energy_eV": {"reaction": "4 CH4(g) → CCCC* + 8 H2(g)", "rev-vdW-DF2": 5.88, "r²SCAN+rVV10": 6.34, "optB88-vdW": 6.24, "RPBE": 7.33, "range": "1.45 eV, 22% of their mean size (0.46 eV without RPBE)", "signs": "agree"}, "formation_energy_per_atom_eV": {"rev-vdW-DF2": 1.47, "r²SCAN+rVV10": 1.58, "optB88-vdW": 1.56, "RPBE": 1.83}, "in_rev-vdW-DF2": {"bonded": "C to 4 Ir; C to 2 Ir (×3)", "bonds_to_the_slab_Å": {"C1–Ir(s)": [2.06, 2.19, 2.21, 2.41], "C2–Ir(s)": [2.07, 2.18], "C3–Ir(s)": [2.09, 2.17], "C4–Ir(s)": [2.01, 2.04]}, "own_bonds_Å": {"C1–C2": 1.46, "C2–C3": 1.49, "C3–C4": 1.46}, "bader_charge_e": -1.06, "bader_charges_e": {"C1": -0.39, "C2": -0.16, "C3": -0.18, "C4": -0.34}, "work_function_eV": {"clean": 5.53, "with_it": 5.56}, "d_band_centre_of_the_bonded_atoms_when_clean_eV": -2.1, "largest_move_of_a_slab_atom_Å": 0.17, "wavenumbers_cm-1": "239 280 293 415 446 494 554 562 734 926 1030 1078", "poses_and_their_eV_above_it_on_the_structures_mesh": [["C to 4 Ir; C to 2 Ir (×3)", 0.0], ["C to 4 Ir (×2); C to 2 Ir (×2)", 0.01], ["C to 3 Ir (×2); C to 2 Ir (×2)", 0.27], ["C to 3 Ir; C to 2 Ir (×3)", 0.35], ["C to 3 Ir; C to 1 Ir; C to 2 Ir", 0.59]], "structure_Å": "C1 0.00 0.00 0.32; C2 0.24 1.43 0.51; C3 -0.96 2.33 0.52; C4 -2.25 1.65 0.53; Ir(s) 1.40 -0.31 -1.35; Ir(s) -0.74 1.45 -1.45; Ir(s) -2.14 -0.33 0.05; Ir(s) -0.07 -2.04 0.04; Ir(s) 1.78 2.27 -0.58; Ir(s) -0.45 4.04 -0.57; Ir(s) -4.19 1.44 0.06"}, "run_times": ["a search for a fragment's poses with the learned potential PET-MAD (76 atoms): 394 s on 16 vCPUs (AMD EPYC).", "relaxations with a learned potential, and not DFT (76 atoms): 10 s on one shared H100.", "rev-vdW-DF2 relaxation of a slab, 6 runs (72 to 76 atoms): 37 to 124 s each on 16 vCPUs (AMD EPYC, Intel Xeon).", "rev-vdW-DF2 single point on a slab, with a search for lower electronic states, 3 runs (72 to 76 atoms): 26 to 514 s each on 16 vCPUs (AMD EPYC, Intel Xeon).", "r²SCAN+rVV10 single point on a slab, with a search for lower electronic states, 2 runs (72 to 76 atoms): 165 to 536 s each on 16 vCPUs (AMD EPYC, Intel Xeon).", "optB88-vdW single point on a slab, with a search for lower electronic states, 2 runs (72 to 76 atoms): 40 to 107 s each on 16 vCPUs (AMD EPYC, Intel Xeon).", "RPBE single point on a slab, with a search for lower electronic states, 2 runs (72 to 76 atoms): 47 to 53 s each on 16 vCPUs (AMD EPYC, Intel Xeon).", "rev-vdW-DF2 force constants of an adsorbate by finite differences in the DFT code (76 atoms): 501 s on 16 vCPUs (Intel Xeon)."]}